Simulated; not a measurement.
{"formula": "As2S3", "space_group": "P2_1/c", "property": "point defect", "of": {"defect": "Mg on As's site", "site": ["As", "4e", 0.0992, 0.3075, 0.2342]}, "method": {"name": "HSE06 supercell at one k-point, with the atoms held where r²SCAN+rVV10 left them after a search in PBEsol, and corrected for its size", "program": "VASP 6.6.1, with our DFT code for the band gap and the permittivities, and pydefect 0.10.1 for the correction", "known_error": "Only two deep acceptors' levels were checked, which were 0.06 and 0.13 eV deeper than measured."}, "notes": ["Charges from +3 to −1 were calculated, in a supercell of 60 atoms whose images lie 9.6 Å apart. There, at one mean-value k-point, away from Γ, VASP relaxed 16 defect structures with PBEsol, and then, with r²SCAN+rVV10, the best at each charge that the defect held. A relaxation stops, often at its first step in the second functional, once it is predicted to gain under 4 meV more in the first or 8 meV in the second, and that gain is counted. One that runs out of steps may have up to 50 meV left. The size correction (after Kumagai and Oba) uses a static permittivity of 5.7 to 12.7 by axis. Of two sites it is on the one that is lowest at a charge of −1, by 0.15 eV in PBEsol. Its other charges were started only there, and on another site its levels may differ.", "VASP then ran HSE06 on six of the defect's structures and on the perfect cell, with the atoms held. Those are the states that were stable in r²SCAN or might become so, and the hybrid hasn't tested any other charge. The valence-band top is the perfect cell's highest level, moved by r²SCAN's step from its k-point to the true top, and the gap of 2.7 eV is HSE06's by our DFT code.", "The remaining notes are on the crystal's structure and ground state.", "The gap in r²SCAN+rVV10 is typically 20 to 30% too narrow, by our tests."], "caution": "Some of these results are doubtful; see the notes after them.", "values": {"host_band_gap_eV": 2.72, "stable_charges": [3, 1, -1], "transition_levels": [{"charges": "+3/+1", "above_valence_band_eV": 0.31, "below_conduction_band_eV": 2.41}, {"charges": "+1/-1", "above_valence_band_eV": 1.09, "below_conduction_band_eV": 1.63}]}, "structure": {"cell": {"a": 4.28, "b": 9.634, "c": 12.196, "beta": 110.07}, "sites": [["As", "4e", 0.0992, 0.3075, 0.2342], ["As", "4e", 0.3762, 0.179, 0.0129], ["S", "4e", 0.0569, 0.7061, 0.1224], ["S", "4e", 0.1672, 0.1028, 0.1517], ["S", "4e", 0.3865, 0.6222, 0.9007]], "relaxed_in": "r²SCAN+rVV10", "starting_structure": "a measured one from the Crystallography Open Database"}, "ground_state": {"method": "r²SCAN+rVV10", "program": "our DFT code", "energy_above_hull_meV_per_atom": 0, "magnetic_order": "none"}, "notes_on_the_results": {"notes": ["As the Fermi level rises through the gap, the defect's charge goes from +3 to +1, then −1. (+3/+1) lies 0.31 eV above the valence-band top and 2.41 eV below the conduction-band bottom. It takes more than one electron at once (negative U), and there the charge +2 lies 0.22 eV higher. (+1/−1) lies 1.09 eV above the valence-band top and 1.63 eV below the conduction-band bottom. It takes more than one electron at once (negative U), and there the charge 0 lies 0.49 eV higher.", "Counting from the valence-band top, the study from r²SCAN+rVV10's energies, in the same gap, has (+3/+1) at 0.27 eV; (+1/−1) at 0.96 eV.", "At a charge of −1, it has 4 S at 2.41 to 2.63 Å, where As had 3 S at 2.27 to 2.29 Å, and lies 0.3 Å off the site. At a charge of +1, it has 5 S at 2.44 to 2.69 Å, where As had 3 S at 2.27 to 2.29 Å, and lies 1.6 Å off the site, and 2 S atoms have moved 0.9 to 1.1 Å off their sites. At a charge of +3, it has 6 S at 2.52 to 2.99 Å, where As had 3 S at 2.27 to 2.29 Å, and lies 1.9 Å off the site, and one S atom has moved 2.0 Å off its site.", "At a charge of +3 at least one starting structure didn't settle, or rearranged the whole cell, and is left out.", "This Mg has no valence electron left to give once the defect's charge is −1, so at +1 and +3 the further holes are on the host's atoms, some of which may have formed a new bond. Only the nearest neighbours are listed, so longer bonds may be left out.", "HSE06 often makes so wide a gap too narrow, by a few tenths of an eV or, in the widest, by over 2 eV, so levels may lie further from one edge or both than is given, and one just inside the true gap may be missed."]}, "run_times": {"this_property": ["Our DFT code, r²SCAN single point (20 atoms, 20 k-points): 9 s on 4 vCPUs (AMD EPYC).", "Our DFT code, r²SCAN single point (20 atoms, 84 k-points): 10 s on 16 vCPUs (AMD EPYC).", "Our DFT code, r²SCAN single point with band energies, 4 runs (20 atoms): from 6 s (20 k-points, bands at 37 k-points) to 14 s (20 k-points, bands at 72 k-points) on 16 vCPUs (AMD EPYC), summing to 38 s.", "Our DFT code, HSE06 single point with band energies (20 atoms, 24 k-points, bands at 1 k-point): 3.0 min on 16 vCPUs (AMD EPYC).", "Our DFT code, r²SCAN DFPT Γ-point phonons, permittivity and Born charges with their ground state (20 atoms, 45 k-points, 45-point k-mesh for the density and further k-points of its own for the field's response): 2.1 min on 16 vCPUs (AMD EPYC).", "pydefect, finite-size charge corrections, 28 runs: 2 to 6 s each on 4 vCPUs, summing to 87 s.", "Its runs, timed or not, include those on the perfect crystal, and the semilocal search for the defect's structures."]}}